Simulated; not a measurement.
{"formula": "Ca2PbO4", "space_group": "Pbam", "property": "dielectric response", "method": {"name": "r²SCAN perturbation theory, at 0 K", "program": "dft", "known_error": "In our tests of r²SCAN on salts of Pb or Bi, without spin–orbit coupling, the static permittivity was typically 17% from the measured one and up to 68% (12 crystals), and no electronic permittivity under 10 was compared with a measurement."}, "notes": ["The indices and the reflectance, at normal incidence, hold well below the gap and above the vibrations, and the polarisability is by Clausius and Mossotti's relation. A single permittivity is a mean over directions, and the single index and the reflectance follow from the mean electronic permittivity. The principal indices are listed lowest first, and the birefringence is their spread.", "Tensors have x along a and y in the plane of a and b, and a Born tensor is that of the atom at its site's listed position, with a row for each direction of the field. An element's sites are numbered in the structure's order.", "The listed frequencies are harmonic, at Γ and transverse, with each degenerate set given once. Stability away from Γ wasn't calculated.", "The remaining notes are on the crystal's structure and ground state.", "The gap in r²SCAN is typically 20 to 30% too narrow, by our tests."], "caution": "Some of these results are doubtful; see the notes after them.", "structure": {"cell": {"a": 5.833, "b": 9.781, "c": 3.387}, "sites": [["Ca", "4g", 0.0723, 0.3184, 0], ["Pb", "2b", 0, 0, 0.5], ["O", "4g", 0.2397, 0.0479, 0], ["O", "4h", 0.1399, 0.7995, 0.5]], "relaxed_in": "r²SCAN", "starting_structure": "a measured one from the Crystallography Open Database"}, "values": {"static_permittivity": 13.6, "electronic_permittivity": 4.27, "ionic_permittivity": 9.37, "refractive_index": 2.07, "principal_refractive_indices": [2.015, 2.064, 2.116], "birefringence": 0.1, "reflectance_below_the_gap": 0.121, "electronic_polarisability_Å3_per_formula_unit": 12.0, "static_permittivity_tensor": [[11.9, 0, 0], [0, 14.9, 0], [0, 0, 14.1]], "electronic_permittivity_tensor": [[4.06, 0, 0], [0, 4.26, 0], [0, 0, 4.48]], "born_charges_e": [{"site": "Ca", "mean": 2.41, "tensor": [[2.74, 0.07, 0], [0.48, 2.32, 0], [0, 0, 2.17]]}, {"site": "Pb", "mean": 3.88, "tensor": [[3.04, -0.01, 0], [0.07, 3.64, 0], [0, 0, 4.96]]}, {"site": "O1", "mean": -2.26, "tensor": [[-2.32, -0.28, 0], [-0.31, -1.94, 0], [0, 0, -2.52]]}, {"site": "O2", "mean": -2.09, "tensor": [[-1.94, 0.1, 0], [0.12, -2.2, 0], [0, 0, -2.13]]}], "infrared_active_frequencies_cm-1": [84, 110, 132, 146, 198, 219, 255, 311, 315, 323, 340, 372, 381, 429, 441, 512, 547], "permittivity_that_each_adds": [0.59, 0.07, 0.26, 0.17, 1.19, 0.26, 1.02, 2.95, 0.39, 1.33, 0.0, 0.01, 0.58, 0.4, 0.0, 0.16, 0.0], "other_optical_frequencies_cm-1": [77, 127, 145, 174, 176, 197, 216, 252, 253, 286, 295, 305, 317, 336, 346, 349, 358, 420, 441, 503, 541, 560], "highest_polar_longitudinal_frequency_cm-1": 580}, "ground_state": {"method": "r²SCAN", "program": "dft", "energy_above_hull_meV_per_atom": 0, "magnetic_order": "none"}, "notes_on_the_results": {"notes": ["The k-mesh may be coarse for the vibrations. It wasn't refined further, since a small error in their forces would change the static permittivity by under 4%.", "Of the 9.37 that the ions add to the mean permittivity, 2.95 comes from the vibration at 311 cm⁻¹ (kinetic energy 76% O and 20% Ca), 1.33 from that at 323 cm⁻¹ (83% O and 15% Ca) and 1.19 from that at 198 cm⁻¹ (69% Ca and 21% Pb). The lowest vibration that adds 0.1 or more is at 84 cm⁻¹ (80% Pb and 15% O), and adds 0.59. The polar vibrations' mean frequency, weighted by what each adds and taken over inverse squares, is 208 cm⁻¹.", "The lowest optical vibration's kinetic energy is 94% Pb, and the highest one's 93% O.", "The structure's symmetry forbids piezoelectricity."]}, "run_times": {"this_property": ["r²SCAN DFPT Γ-point phonons, permittivity and Born charges with their ground state (14 atoms, 72 k-points, further k-points of its own for the field's response): 36 s on 16 vCPUs (AMD EPYC)."]}}